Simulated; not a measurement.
{"formula": "Ru2Sn13", "space_group": "P-1", "property": "Bader charges", "method": {"name": "r²SCAN, with Bader's analysis of the density", "program": "our DFT code", "known_error": "In our tests on over 100 crystals, our DFT code's and VASP's mean charges of an element differed by 0.01 e in the median, and by about 0.3 e at most, in perchlorates, where our DFT code's match a calculation with all the electrons."}, "notes": ["Sites are numbered by element in the order of the structure's list, and are given only where an element's atoms differ by 0.05 e or more.", "A Bader charge is not an oxidation state: in a salt it's usually smaller, and in an alloy it also counts how the atoms share the space.", "Our own script averages the atoms' charges, and gives any maximum of the density on a bond between two like atoms of a non-metal or metalloid to those atoms.", "Electrons between the atoms, as in an electride, count as an atom's unless the density has a maximum there.", "The values leave out spin–orbit coupling.", "The remaining notes are on the crystal's structure and ground state.", "r²SCAN puts grey tin, the reference for Sn, about 0.1 eV per atom too far below white tin, the metal (against the real difference in Mehl et al., arXiv:2010.07168). So a metal's formation energy can be about 0.1 eV too high for each Sn atom, as our fit to measured intermetallics also finds, with a wide scatter. That changes its energy above the hull only where elemental Sn is a competing phase."], "structure": {"cell": {"a": 6.983, "b": 7.346, "c": 8.044, "alpha": 74.4, "beta": 76.42, "gamma": 79.95}, "sites": [["Ru", "2i", 0.1858, 0.0718, 0.6732], ["Sn", "1a", 0, 0, 0], ["Sn", "2i", 0.0742, 0.17, 0.3478], ["Sn", "2i", 0.2117, 0.436, 0.6872], ["Sn", "2i", 0.1934, 0.7158, 0.2936], ["Sn", "2i", 0.2789, 0.4616, 0.0418], ["Sn", "2i", 0.4412, 0.8004, 0.516], ["Sn", "2i", 0.4512, 0.9006, 0.8839]], "relaxed_in": "r²SCAN", "starting_structure": "a calculated one from the Alexandria database"}, "values": {"mean_charges_e": {"Ru": -0.78, "Sn": 0.12}, "charges_of_unlike_sites_e": {"Sn1": 0.29, "Sn2": 0.21, "Sn3": 0.15, "Sn4": 0.01, "Sn5": 0.02, "Sn6": 0.17, "Sn7": 0.07}, "mean_basin_volumes_Å3": {"Ru": 20.6, "Sn": 26.3}}, "ground_state": {"method": "r²SCAN", "program": "our DFT code", "energy_above_hull_meV_per_atom": 166, "magnetic_order": "none"}, "run_times": {"this_property": ["Our DFT code, r²SCAN single point with Bader charges (15 atoms, 245 k-points): 20 s on 16 vCPUs (AMD EPYC)."]}}